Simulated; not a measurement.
{"formula": "Ni3Al", "space_group": "Pm-3m", "property": "phonon spectrum", "method": {"name": "harmonic phonons by finite displacements in r²SCAN", "program": "The DFT code for the forces and phonopy 4.13 for the interpolation, with our own scripts for the force constants and sums", "known_error": "In our tests on crystals that r²SCAN makes magnetic metals, the highest optical frequency at Γ, without any longitudinal shift, was typically 4% from the measured one and at worst 19% (12 crystals), but it gave a stable ferromagnet (hcp Co) a large imaginary mode in two programs."}, "notes": ["The force constants are from frozen waves at 6 distinct wavevectors, on a superlattice that is at least 12 Å across.", "The electrons are smeared by 0.15 eV, which weakens any anomaly that comes from the Fermi surface.", "The sums over the modes are given whether or not the crystal survives to each temperature, and leave out anharmonicity, thermal expansion, the electrons' part and the spins' part.", "The k-points can move a metal's low modes far: in our tests a denser mesh raised one by half in one metal, and made a large imaginary one real in another.", "The spectrum is that of this magnetic state, and weak moments that the real metal lacks could hide an instability.", "An instability that the Fermi surface causes between the calculated wavevectors could be missed, as could a weak one to a uniform strain.", "The Debye temperature is that of a Debye spectrum with the same mean frequency, and can lie far from the usual one, which rests on the sound waves.", "The dispersion's lines are in the reciprocal axes of the conventional cell, and run from Γ up to the wave that doubles the primitive cell. A point with * is interpolated, which is least sure for the lowest branches, and can make a real mode imaginary.", "The remaining notes are on the crystal's structure and ground state.", "r²SCAN can give a metal moments that are too large, or that the real one lacks, and can choose the wrong order."], "values": {"has_imaginary_modes": false, "highest_frequency_cm-1": 359, "optical_frequencies_at_gamma_cm-1": [218, 218, 218, 238, 238, 238, 345, 345, 345], "frequencies_at_zone_boundary_cm-1": {"R": [143, 143, 143, 152, 152, 152, 158, 158, 306, 359, 359, 359], "M": [145, 165, 165, 165, 210, 210, 225, 264, 268, 320, 337, 337], "X": [153, 153, 183, 183, 213, 216, 227, 266, 266, 326, 326, 327]}, "dispersion_cm-1": {"(ζ, 0, 0)": {"ζ = 0": [0, 0, 0, 218, 218, 218, 238, 238, 238, 345, 345, 345], "ζ = 1/8*": [53, 53, 69, 217, 217, 217, 241, 241, 241, 342, 343, 343], "ζ = 1/4*": [98, 98, 132, 211, 211, 216, 245, 249, 249, 335, 337, 337], "ζ = 3/8*": [134, 134, 183, 197, 197, 216, 241, 260, 260, 329, 330, 330], "ζ = 1/2": [153, 153, 183, 183, 213, 216, 227, 266, 266, 326, 326, 327]}, "(ζ, ζ, 0)": {"ζ = 0": [0, 0, 0, 218, 218, 218, 238, 238, 238, 345, 345, 345], "ζ = 1/8*": [46, 74, 109, 213, 218, 220, 233, 242, 252, 337, 341, 343], "ζ = 1/4": [85, 136, 184, 199, 216, 217, 223, 247, 273, 324, 331, 339], "ζ = 3/8*": [122, 173, 182, 182, 192, 213, 241, 251, 271, 323, 330, 337], "ζ = 1/2": [145, 165, 165, 165, 210, 210, 225, 264, 268, 320, 337, 337]}, "(ζ, ζ, ζ)": {"ζ = 0": [0, 0, 0, 218, 218, 218, 238, 238, 238, 345, 345, 345], "ζ = 1/8*": [67, 67, 137, 210, 219, 219, 235, 235, 261, 332, 341, 341], "ζ = 1/4*": [113, 113, 191, 204, 204, 218, 222, 222, 286, 319, 341, 341], "ζ = 3/8*": [140, 140, 162, 171, 171, 181, 181, 190, 296, 346, 353, 353], "ζ = 1/2": [143, 143, 143, 152, 152, 152, 158, 158, 306, 359, 359, 359]}}, "density_of_states": {"bin_width_cm-1": 20, "percent_of_modes": [0, 0, 0, 1, 1, 2, 4, 8, 9, 12, 15, 8, 6, 5, 2, 1, 18, 7]}, "mean_frequency_cm-1": 231, "mean_frequency_by_element_cm-1": {"Ni": 208, "Al": 299}, "debye_temperature_of_the_mean_frequency_K": 443, "widest_gap_cm-1": 12, "branch_groups": [{"branches": 9, "range_cm-1": [0, 306], "kinetic_energy_percent": {"Ni": 92}}, {"branches": 3, "range_cm-1": [318, 359], "kinetic_energy_percent": {"Al": 76, "Ni": 24}}], "zero_point_energy_meV_per_atom": 42.9, "vibrational_free_energy_meV_per_atom": {"50 K": 43, "100 K": 41, "200 K": 30, "298 K": 8, "600 K": -98, "1000 K": -298}, "vibrational_entropy_J_per_K_mol_atoms": {"50 K": 0.9, "100 K": 5.6, "200 K": 16.6, "298 K": 25.0, "600 K": 41.5, "1000 K": 54.0}, "isochoric_heat_capacity_J_per_K_mol_atoms": {"50 K": 2.9, "100 K": 11.3, "200 K": 19.7, "298 K": 22.3, "600 K": 24.3, "1000 K": 24.7}, "isochoric_specific_heat_at_298_K_J_per_g_K": 0.44, "mean_on_site_force_constant_N_per_m": {"Ni": 162, "Al": 150}, "rms_displacement_along_one_axis_at_298_K_Å": {"Ni": 0.065, "Al": 0.07}, "rms_displacement_along_one_axis_at_0_K_Å": {"Ni": 0.039, "Al": 0.048}}, "measured": ["Measured: Debye temperature 467 K (Cu3Au type, calorimetric, from fit over 10 to 15 K, heat capacity).", "Measured: Debye temperature 360 K (X-ray diffraction).", "Measured: Debye temperature 438 K (from elastic constants, Leibfried method).", "Measured: heat capacity 100 J/(mol K).", "Measured: standard entropy 113.8 J/(mol K), or 28.45 J/(K·mol of atoms) (cubic, 298 K).", "Measured: standard entropy 113.8 J/(mol K) (cubic, 298 K)."], "structure": {"cell": {"a": 3.526}, "sites": [["Ni", "3c", 0, 0.5, 0.5], ["Al", "1a", 0, 0, 0]], "relaxed_in": "r²SCAN", "starting_structure": "a calculated one from the Materials Project"}, "ground_state": {"method": "r²SCAN", "program": "dft", "energy_above_hull_meV_per_atom": 0, "magnetic_order": "ferromagnetic"}, "notes_on_the_results": {"notes": ["The zone's boundary is listed only where a wave doubles the cell. The softest mode there has 100% of its kinetic energy on Ni. Ni moves furthest.", "The forces are those of its calculated ferromagnetic order at 0 K."]}, "run_times": {"this_property": ["r²SCAN single point (4 atoms, 3,456 k-points, spin-polarised): 13 s on 4 vCPUs (AMD EPYC).", "r²SCAN single point, 10 runs (spin-polarised): from 62 s (4 atoms, 3,456 k-points) to 8.5 min (16 atoms, 864 k-points) on 16 vCPUs, summing to 39 min.", "phonopy, phonon spectrum and thermal properties from given force constants (4 atoms): 2 s on 4 vCPUs (AMD EPYC).", "phonopy, phonon density of states from given force constants (4 atoms): 2 s on 4 vCPUs (AMD EPYC).", "phonopy, phonon dispersion from given force constants (4 atoms): 2 s on 4 vCPUs (AMD EPYC).", "Together these used 10 vCPU-hours."]}}